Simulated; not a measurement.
{"material": "amorphous Si₀.₈Tm₀.₂O₁.₉ on Si", "family": "amorphous insulators on silicon, germanium and other cubic channels", "design": {"channel": "Si", "host": "Si", "guest": "Tm", "share": 0.2, "nitrogen": 0}, "what": "one periodic stack of amorphous Si₀.₈Tm₀.₂O₁.₉ and Si(001), with two interfaces", "formula": "Tm8O92Si120", "method": "A stack is periodic, with two abrupt interfaces on Si(001), and has no native oxide, interlayer, hydrogen or fixed charge. The insulator has just enough extra anions to take the electrons of the faces' cut bonds. The insulator was melted and quenched between the faces by the learned potential PET-MAD, with every mass set to 25 u, under restraints that keep the channel whole, its back bonds free of anions, the anions apart and the film unpolarised. Then r²SCAN relaxed it for up to about eight steps at one k-point, with the channel's inner planes held, and lined up the two sides by the potentials at their atoms. The insulator's edges are medians over 6 cells of the glass alone, which PET-MAD quenched and r²SCAN relaxed. They are from PBE0 with 1/ε∞ of exact exchange, in one snapshot of PET-MAD's zero-point and 300 K vibrations. The channel's edges are HSE06's at r²SCAN's lattice, with the valence edge raised as spin–orbit coupling raises r²SCAN's. The code is our DFT code, but for the channel's lattice and spin–orbit shift and the glass's ε∞, which are VASP's.", "check_against_measurements": {"summary": "This method failed its check, against internal photoemission from one group on 12 channels and photoemission from seven groups on silicon. Between channels, a change in the insulator's conduction edge over the channel's valence edge was 0.68 eV off (root mean square), where 0.5 was allowed and predicting no change gives 0.70. A change of insulator was 0.69 eV off for electrons, against 0.64, and 0.87 for holes, against 0.92. Without silica, both were about twice as far off as predicting no change. Against internal photoemission, the conduction edges of insulators other than silica lay 0.5 eV too low on silicon, on average, and 0.5 eV too high on germanium. Barriers for holes were 0.7 eV too high on average, and Al₂O₃'s and HfO₂'s on silicon 0.9 to 2.3 eV too high. Nine of the alloy channels weren't compared, SiGe among them. The channel's gap, which the barrier for electrons subtracts, is unchecked, as are the density, the permittivity and the bonds.", "properties": {}}, "known_limit": "Where our DFT code holds a lanthanide's 4f shell in the core, it uses pslibrary's PAW files with an added f projector. That projector was set by agreement with VASP, so a repeat in VASP isn't wholly independent.", "caveats": ["The potential feels no long-range field, and it sets where the ions near the interface end up, and so the interface's dipole. Melting eight pairs again in r²SCAN moved their mean barriers by up to 0.7 eV, and the standard errors leave that out.", "A stack has a gap if r²SCAN gives it over 0.3 eV at its one k-point. The others are averaged in, and the mean is unsound if they are the majority.", "The learned potential treated Tm as Lu. DFT has Tm with its 4f shell in the core, so the edges leave out any 4f levels.", "By our own rule, a cell is partly crystallised if its cations' strongest Bragg peak is over half a perfect crystal's. Glassy ones have 0.15 to 0.4 of it, and some lie between.", "The hybrid's gaps of these glasses can miss those of real films by about 2 eV either way. Silica's is 9.9 eV against a measured 8.9 (Afanas'ev and Stesmans, 2000)."], "against_photoemission": "This very pair wasn't compared. In the check's SiO₂ on Si, the insulator's conduction edge over the channel's valence edge is 0.11 eV below the median of 3 series of measurements (whose values span 0.2 eV), and the barrier for holes is 1.13 eV above the median of 5 series of measurements (whose values span 0.5 eV). This design may miss by another amount.", "this_stack": {"electron_barrier_ev": 2.551, "hole_barrier_ev": 4.739, "r2scan_gap_at_one_k_point_ev": 1.122}, "mean_of_all_stacks": {"electron_barrier_ev": 2.636, "hole_barrier_ev": 4.652, "percent_with_a_gap": 80.0}, "partly_crystallised": false, "strongest_bragg_peak_of_the_cations": 0.164, "mean_atom_of_the_channel_faces": {"bonds_to_insulator_anions": 2.062, "bonds_to_insulator_cations": 0.0, "bonds_along_the_face": 0.0, "share_with_under_four_bonds": 0.0}, "largest_force_left_ev_angstrom": 0.13, "quench_ps": 14.1, "structure_from_learned_potential": {"lattice_angstrom": [[10.88, 0.0, 0.0], [0.0, 10.88, 0.0], [0.0, 0.0, 30.808]], "sites_fractional": [["Si", 0.022, 0.0041, 0.4543], ["Si", 0.2142, 0.2254, 0.436], ["Si", 0.0125, 0.5157, 0.4378], ["Si", 0.2286, 0.7328, 0.4372], ["Si", 0.5187, 0.0202, 0.4435], ["Si", 0.7337, 0.2234, 0.4428], ["Si", 0.5227, 0.5025, 0.4468], ["Si", 0.7205, 0.7177, 0.4405], ["Si", 0.1151, 0.3711, 0.3934], ["Si", 0.37, 0.1191, 0.3987], ["Si", 0.112, 0.875, 0.3965], ["Si", 0.375, 0.6112, 0.4013], ["Si", 0.6282, 0.3698, 0.3992], ["Si", 0.8832, 0.1173, 0.4006], ["Si", 0.6188, 0.8706, 0.3994], ["Si", 0.8711, 0.6262, 0.3961], ["Si", 0.9897, 0.2454, 0.3519], ["Si", 0.2479, 0.9948, 0.3534], ["Si", 0.9949, 0.7495, 0.3518], ["Si", 0.25, 0.4961, 0.3534], ["Si", 0.4966, 0.2483, 0.3547], ["Si", 0.7506, 0.9969, 0.3556], ["Si", 0.4937, 0.7462, 0.355], ["Si", 0.7492, 0.4952, 0.3534], ["Si", 0.125, 0.125, 0.309], ["Si", 0.375, 0.375, 0.309], ["Si", 0.125, 0.625, 0.309], ["Si", 0.375, 0.875, 0.309], ["Si", 0.625, 0.125, 0.309], ["Si", 0.875, 0.375, 0.309], ["Si", 0.625, 0.625, 0.309], ["Si", 0.875, 0.875, 0.309], ["Si", 0.0, 0.0, 0.2649], ["Si", 0.25, 0.25, 0.2649], ["Si", 0.0, 0.5, 0.2649], ["Si", 0.25, 0.75, 0.2649], ["Si", 0.5, 0.0, 0.2649], ["Si", 0.75, 0.25, 0.2649], ["Si", 0.5, 0.5, 0.2649], ["Si", 0.75, 0.75, 0.2649], ["Si", 0.125, 0.375, 0.2207], ["Si", 0.375, 0.125, 0.2207], ["Si", 0.125, 0.875, 0.2207], ["Si", 0.375, 0.625, 0.2207], ["Si", 0.625, 0.375, 0.2207], ["Si", 0.875, 0.125, 0.2207], ["Si", 0.625, 0.875, 0.2207], ["Si", 0.875, 0.625, 0.2207], ["Si", 0.0, 0.25, 0.1766], ["Si", 0.25, 0.0, 0.1766], ["Si", 0.0, 0.75, 0.1766], ["Si", 0.25, 0.5, 0.1766], ["Si", 0.5, 0.25, 0.1766], ["Si", 0.75, 0.0, 0.1766], ["Si", 0.5, 0.75, 0.1766], ["Si", 0.75, 0.5, 0.1766], ["Si", 0.125, 0.125, 0.1324], ["Si", 0.375, 0.375, 0.1324], ["Si", 0.125, 0.625, 0.1324], ["Si", 0.375, 0.875, 0.1324], ["Si", 0.625, 0.125, 0.1324], ["Si", 0.875, 0.375, 0.1324], ["Si", 0.625, 0.625, 0.1324], ["Si", 0.875, 0.875, 0.1324], ["Si", 0.0066, 0.9948, 0.0886], ["Si", 0.2488, 0.2524, 0.0901], ["Si", 0.9993, 0.5012, 0.0871], ["Si", 0.2524, 0.7515, 0.0857], ["Si", 0.5016, 0.0003, 0.0869], ["Si", 0.7494, 0.2504, 0.0884], ["Si", 0.4966, 0.5072, 0.0889], ["Si", 0.7528, 0.7475, 0.0868], ["Si", 0.1308, 0.379, 0.0448], ["Si", 0.3746, 0.1327, 0.0463], ["Si", 0.1299, 0.8749, 0.0397], ["Si", 0.3853, 0.6371, 0.0401], ["Si", 0.6208, 0.3799, 0.0476], ["Si", 0.8835, 0.1259, 0.0476], ["Si", 0.6336, 0.8802, 0.0424], ["Si", 0.8754, 0.6194, 0.04], ["Si", 0.0207, 0.2339, 0.0038], ["Si", 0.2323, 0.037, 0.0011], ["Si", 0.9857, 0.7625, 0.9965], ["Si", 0.2789, 0.4835, 0.0023], ["Si", 0.4806, 0.2759, 0.0031], ["Si", 0.7907, 0.981, 0.0032], ["Si", 0.5385, 0.7436, 0.9936], ["Si", 0.721, 0.5109, 0.9988], ["O", 0.2693, 0.4203, 0.8687], ["O", 0.7573, 0.0536, 0.9576], ["Si", 0.1145, 0.593, 0.9263], ["O", 0.5511, 0.8368, 0.8541], ["Si", 0.1992, 0.8673, 0.5161], ["Si", 0.701, 0.1194, 0.8254], ["O", 0.3774, 0.598, 0.8264], ["O", 0.9497, 0.2892, 0.9611], ["O", 0.853, 0.3305, 0.8821], ["O", 0.0545, 0.5269, 0.546], ["Si", 0.9481, 0.4967, 0.5807], ["Si", 0.8745, 0.758, 0.7729], ["O", 0.9897, 0.0622, 0.7442], ["Si", 0.9775, 0.339, 0.9128], ["Tm", 0.2285, 0.4749, 0.7009], ["O", 0.9427, 0.6322, 0.7856], ["Si", 0.6726, 0.6369, 0.7323], ["O", 0.8855, 0.8724, 0.9856], ["O", 0.1804, 0.0309, 0.886], ["Si", 0.3568, 0.2527, 0.7667], ["O", 0.7252, 0.2637, 0.8161], ["O", 0.1187, 0.6171, 0.4665], ["Si", 0.3394, 0.3887, 0.5108], ["O", 0.7978, 0.0469, 0.7968], ["Tm", 0.5654, 0.5541, 0.8373], ["O", 0.9233, 0.2527, 0.6789], ["O", 0.5593, 0.8483, 0.6471], ["O", 0.6946, 0.9544, 0.528], ["O", 0.7363, 0.2563, 0.6235], ["Si", 0.7699, 0.2164, 0.6716], ["Si", 0.8978, 0.3412, 0.5101], ["O", 0.0252, 0.09, 0.8245], ["O", 0.7787, 0.6061, 0.6984], ["O", 0.5407, 0.4625, 0.6743], ["O", 0.9367, 0.0211, 0.8994], ["O", 0.2184, 0.5438, 0.9591], ["O", 0.9486, 0.381, 0.802], ["Tm", 0.9497, 0.67, 0.677], ["Si", 0.4642, 0.4972, 0.6286], ["O", 0.025, 0.4779, 0.9133], ["O", 0.0089, 0.2564, 0.5221], ["O", 0.6251, 0.6434, 0.8915], ["Si", 0.4802, 0.8169, 0.6899], ["O", 0.342, 0.7754, 0.6757], ["Si", 0.6107, 0.7853, 0.8999], ["O", 0.5507, 0.7093, 0.7162], ["O", 0.2339, 0.9854, 0.543], ["O", 0.4631, 0.9351, 0.7216], ["O", 0.1211, 0.1317, 0.9864], ["O", 0.8883, 0.0021, 0.4827], ["O", 0.6979, 0.3006, 0.7084], ["O", 0.6321, 0.6284, 0.9882], ["O", 0.2832, 0.5263, 0.5202], ["O", 0.5438, 0.1129, 0.5602], ["O", 0.7689, 0.2747, 0.4935], ["Tm", 0.6326, 0.2788, 0.5693], ["Si", 0.3752, 0.3175, 0.8668], ["Si", 0.5494, 0.9804, 0.5386], ["O", 0.3362, 0.2168, 0.9031], ["O", 0.5508, 0.222, 0.9615], ["O", 0.7714, 0.0732, 0.6815], ["Tm", 0.9308, 0.9661, 0.6828], ["O", 0.9092, 0.8077, 0.7248], ["Si", 0.9413, 0.0115, 0.7908], ["O", 0.7387, 0.4339, 0.955], ["O", 0.1266, 0.1195, 0.461], ["O", 0.6169, 0.5051, 0.7526], ["O", 0.0775, 0.8971, 0.4876], ["O", 0.5671, 0.0638, 0.8163], ["O", 0.9996, 0.4238, 0.6227], ["Si", 0.249, 0.5533, 0.8448], ["O", 0.8659, 0.8231, 0.6397], ["O", 0.1416, 0.3067, 0.6784], ["Si", 0.4793, 0.9577, 0.8381], ["O", 0.3238, 0.1127, 0.7514], ["O", 0.4982, 0.8602, 0.5655], ["O", 0.9297, 0.4442, 0.4733], ["O", 0.0646, 0.237, 0.89], ["O", 0.4774, 0.4253, 0.4908], ["Si", 0.82, 0.3733, 0.8311], ["O", 0.236, 0.3318, 0.7545], ["Tm", 0.1639, 0.1667, 0.5508], ["O", 0.3116, 0.2922, 0.5481], ["Tm", 0.0522, 0.2605, 0.739], ["O", 0.2694, 0.3282, 0.4689], ["O", 0.7487, 0.4963, 0.8322], ["O", 0.4215, 0.0084, 0.8822], ["Tm", 0.6584, 0.304, 0.916], ["O", 0.1482, 0.5304, 0.8062], ["O", 0.8453, 0.4183, 0.5536], ["Si", 0.835, 0.7641, 0.5936], ["O", 0.2289, 0.8848, 0.7381], ["O", 0.4877, 0.6406, 0.6125], ["O", 0.6224, 0.127, 0.4521], ["O", 0.1798, 0.6385, 0.8819], ["O", 0.3784, 0.3792, 0.9868], ["O", 0.1683, 0.7382, 0.5425], ["Si", 0.0504, 0.0938, 0.8766], ["O", 0.5132, 0.3773, 0.8743], ["Si", 0.0336, 0.287, 0.6428], ["Si", 0.159, 0.6038, 0.5215], ["O", 0.379, 0.2537, 0.8187], ["O", 0.5163, 0.4099, 0.591], ["O", 0.7387, 0.8679, 0.9026], ["O", 0.0979, 0.863, 0.6666], ["O", 0.0343, 0.4627, 0.7326], ["O", 0.5301, 0.8067, 0.9448], ["O", 0.9035, 0.6269, 0.6017], ["O", 0.3087, 0.0141, 0.9561], ["O", 0.6236, 0.6116, 0.4585], ["Si", 0.0198, 0.5087, 0.7823], ["O", 0.0372, 0.7013, 0.9508], ["O", 0.1475, 0.6583, 0.7022], ["O", 0.8932, 0.84, 0.5535], ["O", 0.0643, 0.1805, 0.6098], ["O", 0.2905, 0.8046, 0.4781], ["O", 0.7195, 0.1079, 0.8789], ["Si", 0.5551, 0.7688, 0.6022], ["O", 0.9342, 0.8659, 0.803], ["O", 0.794, 0.7752, 0.4815], ["O", 0.6932, 0.7351, 0.5857], ["O", 0.3237, 0.4851, 0.644], ["O", 0.478, 0.9752, 0.4915], ["O", 0.7277, 0.7211, 0.7733], ["Si", 0.8202, 0.8956, 0.5113], ["Si", 0.7914, 0.0041, 0.9097], ["Si", 0.3104, 0.0707, 0.9077], ["O", 0.4721, 0.3139, 0.7406], ["Si", 0.5832, 0.3922, 0.7176], ["O", 0.3771, 0.9257, 0.8025], ["Si", 0.2031, 0.7981, 0.6946], ["Si", 0.3472, 0.9651, 0.7531]]}, "structure_after_r2scan": {"lattice_angstrom": [[10.88, 0.0, 0.0], [0.0, 10.88, 0.0], [0.0, 0.0, 30.808]], "sites_fractional": [["Si", 0.0231, 0.0058, 0.453], ["Si", 0.2148, 0.2274, 0.4356], ["Si", 0.013, 0.514, 0.437], ["Si", 0.2316, 0.7325, 0.4368], ["Si", 0.5193, 0.021, 0.4417], ["Si", 0.731, 0.2248, 0.4419], ["Si", 0.5249, 0.5043, 0.4455], ["Si", 0.7232, 0.7175, 0.4406], ["Si", 0.1149, 0.3701, 0.3924], ["Si", 0.3705, 0.1209, 0.3984], ["Si", 0.1132, 0.8748, 0.3974], ["Si", 0.3767, 0.6113, 0.401], ["Si", 0.6283, 0.3712, 0.3984], ["Si", 0.8859, 0.1204, 0.4022], ["Si", 0.6221, 0.8711, 0.3993], ["Si", 0.8729, 0.6271, 0.3958], ["Si", 0.9887, 0.2449, 0.3515], ["Si", 0.2477, 0.9949, 0.3535], ["Si", 0.9969, 0.7507, 0.3517], ["Si", 0.2503, 0.4965, 0.3532], ["Si", 0.4971, 0.249, 0.3541], ["Si", 0.7535, 0.9991, 0.3557], ["Si", 0.4956, 0.7471, 0.3547], ["Si", 0.7503, 0.4961, 0.3529], ["Si", 0.125, 0.125, 0.309], ["Si", 0.375, 0.375, 0.309], ["Si", 0.125, 0.625, 0.309], ["Si", 0.375, 0.875, 0.309], ["Si", 0.625, 0.125, 0.309], ["Si", 0.875, 0.375, 0.309], ["Si", 0.625, 0.625, 0.309], ["Si", 0.875, 0.875, 0.309], ["Si", 0.0, 0.0, 0.2649], ["Si", 0.25, 0.25, 0.2649], ["Si", 0.0, 0.5, 0.2649], ["Si", 0.25, 0.75, 0.2649], ["Si", 0.5, 0.0, 0.2649], ["Si", 0.75, 0.25, 0.2649], ["Si", 0.5, 0.5, 0.2649], ["Si", 0.75, 0.75, 0.2649], ["Si", 0.125, 0.375, 0.2207], ["Si", 0.375, 0.125, 0.2207], ["Si", 0.125, 0.875, 0.2207], ["Si", 0.375, 0.625, 0.2207], ["Si", 0.625, 0.375, 0.2207], ["Si", 0.875, 0.125, 0.2207], ["Si", 0.625, 0.875, 0.2207], ["Si", 0.875, 0.625, 0.2207], ["Si", 0.0, 0.25, 0.1766], ["Si", 0.25, 0.0, 0.1766], ["Si", 0.0, 0.75, 0.1766], ["Si", 0.25, 0.5, 0.1766], ["Si", 0.5, 0.25, 0.1766], ["Si", 0.75, 0.0, 0.1766], ["Si", 0.5, 0.75, 0.1766], ["Si", 0.75, 0.5, 0.1766], ["Si", 0.125, 0.125, 0.1324], ["Si", 0.375, 0.375, 0.1324], ["Si", 0.125, 0.625, 0.1324], ["Si", 0.375, 0.875, 0.1324], ["Si", 0.625, 0.125, 0.1324], ["Si", 0.875, 0.375, 0.1324], ["Si", 0.625, 0.625, 0.1324], ["Si", 0.875, 0.875, 0.1324], ["Si", 0.0071, 0.995, 0.0885], ["Si", 0.2488, 0.2519, 0.0899], ["Si", 0.9998, 0.5007, 0.0874], ["Si", 0.252, 0.7517, 0.0859], ["Si", 0.5013, 0.0005, 0.0874], ["Si", 0.7495, 0.2501, 0.0887], ["Si", 0.4972, 0.5064, 0.089], ["Si", 0.753, 0.7473, 0.0872], ["Si", 0.1292, 0.3783, 0.0445], ["Si", 0.3758, 0.1321, 0.0461], ["Si", 0.1314, 0.8759, 0.0392], ["Si", 0.3838, 0.6361, 0.0404], ["Si", 0.6217, 0.3785, 0.0478], ["Si", 0.8834, 0.1265, 0.0474], ["Si", 0.633, 0.8806, 0.0431], ["Si", 0.8765, 0.6197, 0.0407], ["Si", 0.0208, 0.2327, 0.0032], ["Si", 0.2338, 0.0386, 0.0006], ["Si", 0.9864, 0.7621, 0.9973], ["Si", 0.2782, 0.4822, 0.0028], ["Si", 0.4808, 0.2763, 0.0034], ["Si", 0.7916, 0.9788, 0.0041], ["Si", 0.5385, 0.7421, 0.9955], ["Si", 0.7225, 0.5118, 0.0004], ["O", 0.2673, 0.4146, 0.8676], ["O", 0.7572, 0.0526, 0.9587], ["Si", 0.1136, 0.592, 0.9268], ["O", 0.5506, 0.821, 0.8543], ["Si", 0.198, 0.8647, 0.5171], ["Si", 0.6975, 0.1209, 0.827], ["O", 0.3728, 0.5956, 0.8261], ["O", 0.9496, 0.2854, 0.9597], ["O", 0.8497, 0.3368, 0.8811], ["O", 0.061, 0.5181, 0.5452], ["Si", 0.9508, 0.4957, 0.5789], ["Si", 0.8735, 0.7546, 0.7711], ["O", 0.9848, 0.0594, 0.743], ["Si", 0.975, 0.3396, 0.9118], ["Tm", 0.2375, 0.4631, 0.7025], ["O", 0.9429, 0.6329, 0.7876], ["Si", 0.6787, 0.629, 0.7281], ["O", 0.8851, 0.8705, 0.9853], ["O", 0.1778, 0.032, 0.8864], ["Si", 0.3555, 0.2513, 0.7644], ["O", 0.7127, 0.267, 0.818], ["O", 0.1193, 0.6133, 0.4661], ["Si", 0.341, 0.39, 0.5091], ["O", 0.7984, 0.0594, 0.7969], ["Tm", 0.5646, 0.5702, 0.8391], ["O", 0.9153, 0.2552, 0.676], ["O", 0.5648, 0.8441, 0.6426], ["O", 0.6919, 0.9533, 0.5257], ["O", 0.7285, 0.2492, 0.6199], ["Si", 0.7642, 0.2093, 0.6678], ["Si", 0.8954, 0.3412, 0.509], ["O", 0.0267, 0.0848, 0.8235], ["O", 0.7906, 0.5998, 0.6965], ["O", 0.552, 0.4618, 0.6677], ["O", 0.935, 0.0223, 0.899], ["O", 0.2177, 0.541, 0.9592], ["O", 0.9389, 0.3809, 0.8001], ["Tm", 0.9636, 0.6624, 0.6751], ["Si", 0.4641, 0.4939, 0.6248], ["O", 0.0236, 0.4779, 0.9132], ["O", 0.0039, 0.2535, 0.521], ["O", 0.6331, 0.641, 0.8956], ["Si", 0.4886, 0.8117, 0.6856], ["O", 0.3494, 0.7733, 0.6719], ["Si", 0.613, 0.7831, 0.9024], ["O", 0.5577, 0.7009, 0.7106], ["O", 0.2383, 0.9791, 0.5453], ["O", 0.4759, 0.9276, 0.7185], ["O", 0.1227, 0.1329, 0.9854], ["O", 0.8878, 0.0012, 0.4818], ["O", 0.6828, 0.2844, 0.7053], ["O", 0.6318, 0.6275, 0.9891], ["O", 0.2881, 0.5279, 0.5201], ["O", 0.5372, 0.1054, 0.5591], ["O", 0.7648, 0.2768, 0.493], ["Tm", 0.6264, 0.273, 0.5641], ["Si", 0.3802, 0.3197, 0.8642], ["Si", 0.5461, 0.9752, 0.5359], ["O", 0.3472, 0.2095, 0.8978], ["O", 0.5505, 0.2253, 0.9611], ["O", 0.7762, 0.0665, 0.6777], ["Tm", 0.9351, 0.9578, 0.681], ["O", 0.9173, 0.7998, 0.7236], ["Si", 0.9376, 0.0118, 0.79], ["O", 0.7436, 0.4367, 0.9562], ["O", 0.1332, 0.1213, 0.463], ["O", 0.6209, 0.4974, 0.7471], ["O", 0.0789, 0.9032, 0.4893], ["O", 0.5688, 0.0536, 0.8186], ["O", 0.9989, 0.4269, 0.6225], ["Si", 0.2453, 0.549, 0.845], ["O", 0.8658, 0.8156, 0.6396], ["O", 0.135, 0.3055, 0.6783], ["Si", 0.48, 0.9436, 0.8374], ["O", 0.3481, 0.1082, 0.7506], ["O", 0.4984, 0.852, 0.5616], ["O", 0.9288, 0.4454, 0.473], ["O", 0.0601, 0.2387, 0.8874], ["O", 0.4795, 0.4238, 0.4891], ["Si", 0.8119, 0.3764, 0.8304], ["O", 0.2224, 0.3115, 0.7559], ["Tm", 0.1636, 0.1622, 0.5467], ["O", 0.3127, 0.2884, 0.5448], ["Tm", 0.0372, 0.2617, 0.7379], ["O", 0.2653, 0.3365, 0.4673], ["O", 0.7422, 0.5005, 0.8299], ["O", 0.4129, 0.9895, 0.8803], ["Tm", 0.657, 0.3125, 0.9166], ["O", 0.1449, 0.5233, 0.8064], ["O", 0.846, 0.4192, 0.5527], ["Si", 0.8368, 0.7625, 0.5925], ["O", 0.2386, 0.888, 0.7334], ["O", 0.4863, 0.6367, 0.6085], ["O", 0.6208, 0.1284, 0.453], ["O", 0.179, 0.6355, 0.882], ["O", 0.3779, 0.3788, 0.9868], ["O", 0.1629, 0.7349, 0.5428], ["Si", 0.0486, 0.094, 0.8757], ["O", 0.5119, 0.3872, 0.8746], ["Si", 0.0305, 0.288, 0.6413], ["Si", 0.1612, 0.6014, 0.5207], ["O", 0.3942, 0.265, 0.8148], ["O", 0.5103, 0.4062, 0.5866], ["O", 0.7363, 0.8711, 0.9024], ["O", 0.1003, 0.8451, 0.6645], ["O", 0.0342, 0.4659, 0.7321], ["O", 0.5303, 0.8061, 0.9464], ["O", 0.91, 0.6281, 0.5986], ["O", 0.3118, 0.0187, 0.9555], ["O", 0.6252, 0.6125, 0.4589], ["Si", 0.0164, 0.5081, 0.782], ["O", 0.0376, 0.7008, 0.9513], ["O", 0.1631, 0.6518, 0.7034], ["O", 0.8916, 0.8473, 0.554], ["O", 0.0633, 0.1841, 0.6076], ["O", 0.289, 0.7994, 0.4795], ["O", 0.7192, 0.1109, 0.8801], ["Si", 0.5571, 0.7628, 0.5981], ["O", 0.9218, 0.867, 0.8016], ["O", 0.7975, 0.7715, 0.4823], ["O", 0.6964, 0.7281, 0.5832], ["O", 0.3273, 0.4807, 0.6442], ["O", 0.4743, 0.9734, 0.4891], ["O", 0.7274, 0.7156, 0.7696], ["Si", 0.8199, 0.8963, 0.5103], ["Si", 0.7905, 0.0064, 0.9106], ["Si", 0.3117, 0.0666, 0.906], ["O", 0.4474, 0.3331, 0.7321], ["Si", 0.5784, 0.3896, 0.712], ["O", 0.3873, 0.9109, 0.7987], ["Si", 0.2128, 0.7913, 0.6925], ["Si", 0.3611, 0.9597, 0.7499]]}, "definitions": "The barrier for holes is the channel's valence edge less the insulator's, and that for electrons is the insulator's conduction edge less the channel's. By our own rule, the glass's valence edge passes over one filled level for every 20 anions, which in oxides usually puts it 0.2 to 0.7 eV under the highest, and with nitrogen can put it further. Its conduction edge passes over up to as many empty levels that are spread over fewer than ten atoms.", "run_times": ["r²SCAN and HSE06 on the channel's crystal in our DFT code (8 atoms): 26 s on 16 vCPUs (Intel Xeon).", "melt, quench and vibrations of the glass with PET-MAD, 6 runs (116 atoms): 1,670 to 2,416 s each on 4 vCPUs (AMD EPYC, Intel Xeon).", "r²SCAN relaxation of the glass in our DFT code, 6 runs (116 atoms): 146 to 759 s each on 16 vCPUs (AMD EPYC, Intel Xeon).", "levels of the glass in our DFT code, once with HSE06 and twice with dielectric-dependent PBE0, 6 runs (116 atoms): 254 to 1,258 s each on 16 vCPUs (AMD EPYC, Intel Xeon).", "melt and quench of the insulator on the channel with PET-MAD, 10 runs (220 atoms): 534 to 1,383 s each on 16 vCPUs (AMD EPYC, Intel Xeon).", "r²SCAN relaxation of the stack in our DFT code, 10 runs (220 atoms): 83 to 177 s each on 16 vCPUs (AMD EPYC, Intel Xeon)."]}